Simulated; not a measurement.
{"formula": "Sc2Ni3Al9", "space_group": "C2/c", "property": "Bader charges", "method": {"name": "r²SCAN, with Bader's analysis of the density", "program": "our DFT code", "known_error": "In our tests on over 100 crystals, our DFT code's and VASP's mean charges of an element differed by 0.01 e in the median, and by about 0.3 e at most, in perchlorates, where our DFT code's match a calculation with all the electrons."}, "notes": ["Sites are numbered by element in the order of the structure's list, and are given only where an element's atoms differ by 0.05 e or more.", "A Bader charge is not an oxidation state: in a salt it's usually smaller, and in an alloy it also counts how the atoms share the space.", "Our own script averages the atoms' charges, and gives any maximum of the density on a bond between two like atoms of a non-metal or metalloid to those atoms.", "Electrons between the atoms, as in an electride, count as an atom's unless the density has a maximum there."], "caution": "The crystal's structure or ground state is in some doubt; see the notes after the results.", "structure": {"cell": {"a": 12.693, "b": 7.282, "c": 9.925, "beta": 115.07}, "sites": [["Sc", "8f", 0.1699, 0.0837, 0.2499], ["Ni", "4c", 0.25, 0.25, 0], ["Ni", "8f", 0.0858, 0.2433, 0.5006], ["Al", "4e", 0, 0.3604, 0.25], ["Al", "8f", 0.0587, 0.0768, 0.9253], ["Al", "8f", 0.1028, 0.4131, 0.0527], ["Al", "8f", 0.1088, 0.3101, 0.7482], ["Al", "8f", 0.2281, 0.4143, 0.4281]], "relaxed_in": "r²SCAN", "starting_structure": "a calculated one from the Alexandria database"}, "values": {"mean_charges_e": {"Sc": 1.37, "Ni": -3.58, "Al": 0.89}, "charges_of_unlike_sites_e": {"Ni1": -3.54, "Ni2": -3.61, "Al1": 0.72, "Al2": 0.96, "Al3": 1.11, "Al4": 0.66, "Al5": 0.92}, "mean_basin_volumes_Å3": {"Sc": 11.7, "Ni": 27.1, "Al": 11.5}}, "ground_state": {"method": "r²SCAN", "program": "our DFT code", "energy_above_hull_meV_per_atom": 0, "magnetic_order": "ferromagnetic", "kind_of_order_is_decided_in_this_method": false}, "notes_on_the_results": {"notes": ["The remaining notes are on the crystal's structure and ground state.", "The magnetic order is undecided, since the lowest states are too close to rank with confidence. DFT often gives a metal weak moments that the real one lacks, so this one's may not be real."]}, "run_times": {"this_property": ["Our DFT code, r²SCAN single point with Bader charges (28 atoms, 240 k-points, spin-polarised): 2.8 min on 16 vCPUs (AMD EPYC)."]}}